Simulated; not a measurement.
{"formula": "Li2CuF4", "space_group": "P4_122", "property": "relaxed structure and formation energy", "method": {"name": "r²SCAN", "program": "dft", "known_error": "On oxides and halides in our tests, it missed measured formation enthalpies by 0.07 eV per atom and volumes by 1% on average. Its competing phases and elements may have used any of our builds. Put on one zero, their energies agreed within 0.13 meV per atom in nine of ten, but about one magnetic run in fifty ended in another state."}, "notes": ["A learned potential took the relaxation's first steps, and DFT finished it. No distortion of lower symmetry was looked for, except any that an order of spins or orbitals brings, so the crystal may be unstable against one.", "The hull is built from a list of measured and predicted phases of these elements, in the same method. Most of those were relaxed by a learned potential and then loosely by DFT, which in a few left the potential's cell as it was.", "In our tests the cohesive energies of 22 transition metals missed by 0.4 eV per atom on average, and a compound carries its elements' errors in proportion.", "A label such as Li1 counts that element's sites, in the structure's order.", "The formation energy is relative to bcc Li, fcc Cu and F₂ molecules.", "Its gap is called direct or indirect in the zone of the magnetic cell, which is twice as large as the crystal's primitive cell and folds its bands.", "r²SCAN can choose the wrong magnetic order, or give one to a crystal that really has none."], "caution": "Some of these results are doubtful; see the notes after them.", "values": {"formation_energy_eV_per_atom": -2.59, "energy_above_hull_meV_per_atom": 8, "cohesive_energy_eV_per_atom": 4.1, "band_gap_eV": 1.63, "gap_is_direct": true, "least_direct_gap_eV": 1.63, "density_g_per_cm3": 3.54, "volume_Å3_per_atom": 10.28, "magnetic_order": "antiferromagnetic", "kind_of_order_is_decided_in_this_method": true, "net_moment_μB_per_formula_unit": 0.0, "dimensions_of_bonding": 3, "is_polar": false, "nearest_neighbours_Å": {"Li–F": 1.89, "Cu–F": 1.91}, "neighbours": {"Li1": "6 F (2 at 1.95, 2 at 1.98 and 2 at 2.15 Å) [LiF₆ octahedron, uneven bonds, angles 84 to 96°]", "Li2": "4 F (2 at 1.89 and 2 at 1.91 Å) [LiF₄ tetrahedron]", "Cu": "6 F (2 at 1.91, 2 at 1.92 and 2 at 2.28 Å) [CuF₆ octahedron, uneven bonds, angles 86 to 97°]", "F1": "3 Li (1 at 1.91, 1 at 1.95 and 1 at 2.15 Å) and 1 Cu at 1.91 Å", "F2": "2 Li at 1.89 and 1.98 Å and 2 Cu at 1.92 and 2.28 Å"}, "shortest_distances_of_other_pairs_Å": {"Li–Cu": 2.85, "Li–Li": 2.92, "Cu–Cu": 3.07}, "lowest_mixture_of_other_formulas": [{"formula": "LiF", "space_group": "Fm-3m", "share_of_atoms": 0.571, "formation_energy_eV_per_atom": -3.171, "structure_is_from": "the Materials Project"}, {"formula": "CuF2", "space_group": "P2_1/c", "share_of_atoms": 0.429, "formation_energy_eV_per_atom": -1.833, "structure_is_from": "the Materials Project"}], "energy_above_that_mixture_meV_per_atom": 8}, "structure": {"cell": {"a": 5.691, "c": 8.89}, "sites": [["Li", "4a", 0, 0.2357, 0], ["Li", "4c", 0.2551, 0.2551, 0.375], ["Cu", "4b", 0.5, 0.2361, 0], ["F", "8d", 0.0073, 0.2546, 0.7587], ["F", "8d", 0.2561, 0.4701, 0.0058]], "relaxed_in": "r²SCAN", "before_relaxation": {"source": "a calculated one from the Alexandria database", "space_group": "P4_122", "cell": {"a": 5.781, "c": 9.158}, "sites": [["Li", "4a", 0, 0.2369, 0], ["Li", "4c", 0.2566, 0.2566, 0.375], ["Cu", "4b", 0.5, 0.2361, 0], ["F", "8d", 0.0074, 0.2553, 0.7578], ["F", "8d", 0.2566, 0.4688, 0.0058]]}}, "notes_on_the_results": {"notes": ["Through its 6 F, Li1 shares edges with 2 Li and 4 Cu, and corners with 6 Li (Li–F–Li 120 to 127°). Through its 4 F, Li2 shares corners with 6 Li (Li–F–Li 120 to 127°) and 6 Cu. Through its 6 F, Cu shares edges with 4 Li and 2 Cu, and corners with 6 Li.", "Another structure of this formula, one from the Materials Project in space group P2_1/c, lies 12 meV per atom above the crystal.", "Without a U, the gap in r²SCAN of a compound with moments on an open d shell can be several times too narrow."]}, "run_times": {"relaxation_and_ground_state": ["The learned potential PET-MAD, first guess at the structure, which DFT may not use (28 atoms): 13 s on 4 vCPUs (AMD EPYC).", "r²SCAN single point, 5 runs (28 atoms): from 17 s (36 k-points, light settings) to 57 s (36 k-points, spin-polarised, light settings) on 4 vCPUs (Intel Xeon), summing to 2.9 min.", "r²SCAN single point, 11 runs (spin-polarised): from 9 s (56 atoms, 16 k-points, light settings) to 67 s (28 atoms, 192 k-points) on 16 vCPUs (Intel Xeon), summing to 4.6 min.", "r²SCAN relaxation (28 atoms, 36 k-points, spin-polarised, 6 steps): 19 s on 16 vCPUs (Intel Xeon).", "r²SCAN single point with band energies, 2 runs (56 atoms, 96 k-points, spin-polarised): 68 s (bands at 52 k-points) and 78 s (bands at 10 k-points) on 16 vCPUs (Intel Xeon).", "Together these used 2.2 vCPU-hours."]}}